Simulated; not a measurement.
{"formula": "ScInO3", "space_group": "R-3", "property": "band gap under pressure", "method": {"name": "r²SCAN, from cells of slightly less and more volume with the shape and atoms relaxed, at 0 K", "program": "dft", "known_error": "In our tests of r²SCAN on nine mostly stiff crystals without moments, the gap's dE/d ln V was on average 1.0 eV from the measured one and its dE/dP 7 meV per GPa, though a soft crystal's error per GPa can be many times that."}, "notes": ["The remaining notes are on the crystal's structure and ground state.", "The gap in r²SCAN is typically 20 to 30% too narrow, by our tests."], "structure": {"cell": {"a": 5.418, "c": 14.408}, "sites": [["Sc", "6c", 0, 0, 0.1455], ["In", "6c", 0, 0, 0.3579], ["O", "18f", 0.0082, 0.3029, 0.7519]], "relaxed_in": "r²SCAN", "starting_structure": "a calculated one from the Open Quantum Materials Database"}, "values": {"gap_slope_with_pressure_meV_per_GPa": 35.6, "gap_slope_with_log_volume_eV": -6.44, "least_direct_gap_slope_with_log_volume_eV": -6.82, "hydrostatic_bulk_modulus_GPa": 181}, "ground_state": {"method": "r²SCAN", "program": "dft", "energy_above_hull_meV_per_atom": 37, "band_gap_eV": 3.9, "magnetic_order": "none"}, "notes_on_the_results": {"notes": ["With 2% less and more volume (steps of 0.02 in ln V), and the shape and atoms relaxed, the pressure changes by +3.76 and −3.47 GPa, which is a bulk modulus of 181 GPa. Each 1% of volume changes a by 0.27% and c by 0.47%.", "The r²SCAN gap changes by +128 meV when squeezed and by −129 meV when stretched, so dE/d ln V is −6.44 eV and dE/dP is 35.6 meV per GPa.", "The least direct gap changes by +136 meV when squeezed and by −137 meV when stretched, so its dE/d ln V is −6.82 eV and its dE/dP is 37.7 meV per GPa."]}, "run_times": {"this_property": ["r²SCAN relaxation in a fixed cell, 5 runs (10 atoms, 7×7×7 k-mesh): from 5 s (3 steps) to 10 s (4 steps) on 16 vCPUs (AMD EPYC), summing to 31 s.", "r²SCAN single point with band energies, 3 runs (10 atoms, 98 k-points, bands at 55 k-points): 6 s each on 4 vCPUs (AMD EPYC), summing to 18 s.", "Together these used 9.5 vCPU-minutes."]}}